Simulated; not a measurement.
{"formula": "Y4P2Te", "space_group": "R-3m", "property": "magnetic moments under pressure", "method": {"name": "r²SCAN+rVV10, from cells of slightly less and more volume with the shape and atoms relaxed, at 0 K", "program": "dft", "known_error": "In our tests of r²SCAN on three strongly magnetic metals, the net moment's fall with pressure was within 12% of the measured one in two of them, but three times too small in YFe₂, and in 29 crystals whose d ln m/d ln V was 1 or more, another meta-GGA found no magnetic order in half, and typically differed by a factor of two in the rest."}, "notes": ["Its molecules, chains or layers are only weakly bound to one another, so the modulus, and any slope per GPa, is rough.", "The values leave out spin–orbit coupling.", "The remaining notes are on the crystal's structure and ground state.", "r²SCAN+rVV10 can give a metal moments that are too large, or that the real one lacks, and can choose the wrong order."], "values": {"log_moment_slope_with_log_volume": -0.16, "hydrostatic_bulk_modulus_GPa": 67.6}, "structure": {"cell": {"a": 4.019, "c": 39.975}, "sites": [["Y", "6c", 0, 0, 0.1284], ["Y", "6c", 0, 0, 0.2818], ["P", "6c", 0, 0, 0.4226], ["Te", "3a", 0, 0, 0]], "relaxed_in": "r²SCAN+rVV10", "starting_structure": "a calculated one from the Alexandria database"}, "ground_state": {"method": "r²SCAN+rVV10", "program": "dft", "energy_above_hull_meV_per_atom": 62, "magnetic_order": "antiferromagnetic"}, "notes_on_the_results": {"notes": ["With 2% less and more volume (steps of 0.02 in ln V), and the shape and atoms relaxed, in the same magnetic order, the pressure changes by +1.41 and −1.30 GPa, which is a bulk modulus of 67.6 GPa. Each 1% of volume changes a by 0.33% and c by 0.33%.", "The integral of the spin density's size, which is 0.19 μB per atom, changes by +0.33% when squeezed and by −0.30% when stretched, so d ln m/d ln V is −0.16."]}, "run_times": {"this_property": ["r²SCAN+rVV10 relaxation in a fixed cell, 5 runs (14 atoms, 361 k-points, spin-polarised): from 23 s (1 step) to 71 s (4 steps) on 16 vCPUs (Intel Xeon), summing to 3.7 min."]}}